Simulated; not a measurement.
{"formula": "Mn6O7F5", "space_group": "C2", "property": "effective masses", "method": {"name": "r²SCAN+U without spin–orbit coupling or phonons, as the bare bands' conductivity masses, averaged over each edge's carriers at 300 K", "program": "The DFT code and BoltzTraP2 26.3.1"}, "notes": ["A carrier's mass is the harmonic mean over directions.", "The distance to the next band is the least at one k-point, among the states within 0.1 eV of the edge.", "The moments are held in their order, which a real crystal may have lost at 300 K. Another order, even of nearly the same energy, can halve or double a heavy mass.", "Values are capped at 50 mₑ. A heavier mass is only rough, and the interpolation's noise can make it far too light.", "These masses can depend strongly on the U, and with the same U two codes differed by a quarter in one of our tests. Real carriers in such a crystal may hop as small polarons, which are left out.", "The remaining notes are on the crystal's structure and ground state.", "In our tests on oxides, the gap in r²SCAN with a U missed measured ones by 0.5 eV on average, and was about as often too wide as too narrow.", "r²SCAN+U can choose the wrong magnetic order, or give one to a crystal that really has none."], "caution": "Some of these results are doubtful; see the notes after them.", "values": {"electron_mass_mₑ": 3.3, "electron_masses_by_direction_mₑ": {"along b": 1.2, "at 2° from [101]": 18, "at 12° from [10−1]": "over 50"}, "electron_density_of_states_mass_mₑ": 5.5, "effective_density_of_conduction_states_at_300_K_per_cm3": 3.3e+20, "distance_to_the_next_conduction_band_of_its_spin_eV": 0.24, "hole_mass_mₑ": 5.7, "hole_masses_by_direction_mₑ": {"at 3° from a": 2.8, "at 3° from the normal to the ab plane": 9.0, "along b": 17}, "hole_density_of_states_mass_mₑ": 6.4, "effective_density_of_valence_states_at_300_K_per_cm3": 4e+20, "distance_to_the_next_valence_band_of_its_spin_eV": 0.06}, "structure": {"cell": {"a": 9.184, "b": 6.28, "c": 7.443, "beta": 115.84}, "sites": [["Mn", "2a", 0, 0, 0], ["Mn", "2b", 0, 0.034, 0.5], ["Mn", "4c", 0.1667, 0.5311, 0.6743], ["Mn", "4c", 0.186, 0.5299, 0.1554], ["O", "2a", 0, 0.7037, 0], ["O", "4c", 0.158, 0.2265, 0.6631], ["O", "4c", 0.1579, 0.8387, 0.6678], ["O", "4c", 0.2195, 0.0199, 0.0537], ["F", "2a", 0, 0.3182, 0], ["F", "4c", 0.0788, 0.5306, 0.3851], ["F", "4c", 0.0931, 0.0338, 0.3193]], "relaxed_in": "r²SCAN+U (U = 1.7 eV on Mn)", "starting_structure": "a calculated one from the Materials Project"}, "ground_state": {"method": "r²SCAN+U", "program": "dft", "energy_above_hull_meV_per_atom": 45, "magnetic_order": "antiferromagnetic"}, "notes_on_the_results": {"notes": ["Electrons: 1.19 mₑ along b, 17.5 at 2° from [101] and 72 at 12° from [10−1], with a harmonic mean of 3.30. Their density-of-states mass, with all bands and valleys, is 5.53 mₑ. At the edge's own wavevector, the next band of its spin lies 0.47 eV higher. Among the states within 0.1 eV of the edge, that vertical distance falls to about 0.24 eV.", "The gap of these bands, 1.10 eV, is well under HSE06's, 2.49, but HSE06 can overstate the gaps of such compounds, so either may be the nearer.", "The magnetic cell is twice as large as the crystal's primitive cell. That folds the bands, so the next band can be the same one, brought from another wavevector.", "The remaining notes are on the crystal's structure and ground state.", "Another structure of this formula, one from the Materials Project in space group Cm, lies 18 meV per atom below the crystal."], "on_the_method": {"known_error": "We have no test on magnets or on bands as narrow as its electrons' and holes', whose masses depend strongly on the functional and the U, and whose real carriers often hop as small polarons."}}, "run_times": {"this_property": ["r²SCAN+U single point with band energies, 5 runs (36 atoms, 96 k-points, spin-polarised): from 75 s (bands at 46 k-points) to 7.5 min (bands at 320 k-points) on 16 vCPUs (Intel Xeon), summing to 26 min.", "BoltzTraP2, band interpolation and Boltzmann transport (36 atoms, 16 bands, 551 irreducible k-points): 7 s on 4 vCPUs (AMD EPYC).", "Together these used 7.0 vCPU-hours."]}}